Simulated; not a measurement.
{"formula": "Ca5SnS6", "space_group": "C2/m", "property": "lattice thermal conductivity", "of": {"temperature_K": 300}, "method": {"name": "the phonons' Boltzmann equation with three-phonon, four-phonon and isotope scattering, and wave-like tunnelling between branches, on forces from r²SCAN", "program": "The DFT code, phono3py 4.13 and FourPhonon 1.3, with our own scripts for the force constants", "known_error": "In our test of r²SCAN near 300 K on 44 crystals that are bonded in three dimensions, it lay typically 13% above single crystals' measured values and 50% above polycrystals', and one in ten was off by a factor of 2."}, "notes": ["The crystal is taken as perfectly ordered, and any mixing of its elements on one kind of site, as in a solid solution, would usually lower the conductivity, and greatly if their masses differ widely.", "The conductivity is a mean over directions, for the perfect lattice as it is at 0 K, whether or not that survives to this temperature.", "The force constants were fitted to the forces in 118 randomly displaced supercells, with Born charges found by perturbation theory with r²SCAN.", "The strongest bonds set the cubic forces' share, which says little of a loosely held atom.", "The carriers' medians are weighted by the heat that each mode carries, and that of the free path needn't be the product of the other two. These medians follow whichever modes still carry the heat, so more scattering can raise them.", "Branches are counted from the lowest at each wavevector.", "The phonons' mesh has 810 wavevectors, and a listed mode's share of the heat is that of all its equivalent wavevectors together. The modes nearest Γ also stand for the longer waves that the mesh misses, so their shares, and those of the lowest frequencies, depend on the mesh.", "Tunnelling between branches is in the conductivity, and is left out of the shares of the heat and of the medians.", "This cell is nearly made up of copies of a smaller one, whose branches it folds together, so tunnelling's share isn't settled. In our test, on structures that a learned potential relaxed and with its forces, practically pure MgO, Si and AlN in cells of 16 to 64 atoms got 11 to 25% less conductivity than in their own cells, and up to 22% of it counted as tunnelling, against under 1%.", "An element's sites are numbered in the order in which the structure lists them.", "Wavevectors q are in the reciprocal axes of the conventional cell. After ≡ comes the shortest equivalent one.", "The values leave out spin–orbit coupling.", "The remaining notes are on the crystal's structure and ground state.", "The gap in r²SCAN is typically 20 to 30% too narrow, by our tests."], "values": {"conductivity_W_per_m_K": 4.5, "conductivity_by_axis_W_per_m_K": {"a": 4.6, "b": 4.5, "c": 4.6}, "principal_conductivities_W_per_m_K": [4.2, 4.5, 4.8], "isotopically_pure_conductivity_W_per_m_K": 4.6, "conductivity_in_100_nm_grains_W_per_m_K": 3.2, "conductivity_by_axis_within_one_100_nm_grain_W_per_m_K": {"a": 3.3, "b": 3.0, "c": 3.3}, "frequency_below_which_heat_is_carried_in_100_nm_grains_cm-1": {"50%": 125, "90%": 251}, "percent_of_heat_by_the_lowest_three_branches_in_100_nm_grains": 34, "lattice_thermal_diffusivity_mm2_per_s": 2.8, "isochoric_heat_capacity_MJ_per_m3_K": 1.64, "heat_carriers": {"median_free_path_nm": 15, "median_speed_km_per_s": 2.8, "median_lifetime_ps": 5.3, "percent_of_heat_capacity_that_carries_half_the_heat": 1.3}, "frequency_below_which_heat_is_carried_cm-1": {"50%": 62, "90%": 221}, "percent_of_heat_by_frequency_cm-1": {"0 to 50": 43, "50 to 100": 13, "100 to 150": 19, "150 to 200": 11, "200 to 250": 7, "250 to 300": 6, "over 300": 1}, "percent_of_heat_by_branch": {"1": 32, "2": 12, "3": 10, "4": 2, "5": 2, "6": 4, "7 to 36": 38}, "modes_that_carry_the_most_heat": [{"branch": 1, "at": "q = (0, 1/5, 0)", "equivalent_wavevectors": 2, "frequency_cm-1": 17, "speed_km_per_s": 3.1, "lifetime_ps": 320, "percent_of_heat": 5.2}, {"branch": 1, "at": "q = (1/9, 0, −1/9)", "equivalent_wavevectors": 2, "frequency_cm-1": 20, "speed_km_per_s": 3.1, "lifetime_ps": 240, "percent_of_heat": 3.7}, {"branch": 2, "at": "q = (1/9, 0, −1/9)", "equivalent_wavevectors": 2, "frequency_cm-1": 20, "speed_km_per_s": 3.1, "lifetime_ps": 200, "percent_of_heat": 3.2}, {"branch": 1, "at": "q = (0, 1/5, 1/9)", "equivalent_wavevectors": 4, "frequency_cm-1": 25, "speed_km_per_s": 3.1, "lifetime_ps": 110, "percent_of_heat": 3.0}, {"branch": 1, "at": "q = (1/9, 1/5, 0)", "equivalent_wavevectors": 4, "frequency_cm-1": 25, "speed_km_per_s": 3.1, "lifetime_ps": 95, "percent_of_heat": 2.6}, {"branch": 1, "at": "q = (1/9, 1/5, 1/9)", "equivalent_wavevectors": 4, "frequency_cm-1": 33, "speed_km_per_s": 2.9, "lifetime_ps": 80, "percent_of_heat": 1.6}, {"branch": 3, "at": "q = (0, 0, 1/9)", "equivalent_wavevectors": 2, "frequency_cm-1": 32, "speed_km_per_s": 5.7, "lifetime_ps": 30, "percent_of_heat": 1.6}, {"branch": 3, "at": "q = (1/9, 0, 0)", "equivalent_wavevectors": 2, "frequency_cm-1": 32, "speed_km_per_s": 5.7, "lifetime_ps": 28, "percent_of_heat": 1.4}], "heat_capacity_weighted_anharmonic_linewidth_percent_of_frequency": 1.7, "cubic_forces_at_classical_thermal_displacements_percent_of_harmonic": 18, "four_phonon_percent_of_heat_carrying_phonons_scattering": 14, "tunnelling_percent_of_conductivity": null}, "structure": {"cell": {"a": 7.02, "b": 12.158, "c": 7.015, "beta": 109.49}, "sites": [["Ca", "2a", 0, 0, 0], ["Ca", "4g", 0, 0.3351, 0], ["Ca", "4h", 0, 0.1672, 0.5], ["Sn", "2d", 0, 0.5, 0.5], ["S", "4i", 0.2454, 0, 0.7534], ["S", "8j", 0.2462, 0.1694, 0.247]], "relaxed_in": "r²SCAN", "starting_structure": "a calculated one from the Alexandria database"}, "ground_state": {"method": "r²SCAN", "program": "dft", "energy_above_hull_meV_per_atom": 33, "magnetic_order": "none"}, "notes_on_the_results": {"notes": ["The direction of the lowest principal value lies 35° from the normal to b and c.", "The conductivity would be 16% higher without four-phonon scattering, and unchanged in the relaxation-time approximation.", "Our own correction for the longest sound waves, which phono3py's mesh samples poorly, gives 11% of the conductivity.", "The grains' walls are taken to scatter every phonon. The conductivity in grains includes 0.53 W/(m K) of tunnelling, which was calculated again with the walls' scattering added to the modes' widths. The values by axis within one grain include tunnelling.", "Tunnelling isn't calculated again for the mean values without four-phonon scattering and with one isotope of each element, but is held at 0.52 W/(m K).", "By the fitted force constants, the lowest optical mode at Γ is 80 cm⁻¹, with 67% of its kinetic energy on Sn, 18% on Ca and 15% on S (12% on S2); and the lowest mode of the waves that double the cell, at the zone-boundary point q = (1, 0, 0) ≡ (0, 1, 0), is 63 cm⁻¹, with 84% of its kinetic energy on Sn and 11% on Ca. A mode can be low because its atoms are heavy, so these shares needn't show which atom is held most loosely.", "A separate calculation of its harmonic spectrum, by frozen waves, found no imaginary mode at its own wavevectors."]}, "run_times": {"this_property": ["Drawing of randomly displaced supercells: 1 s on 4 vCPUs (AMD EPYC).", "r²SCAN single point, 110 runs: from 5 s (36 atoms, 9 k-points) to 32 s (60 atoms, 16 k-points) on 16 vCPUs, summing to 23 min.", "r²SCAN single point, 12 runs (36 atoms, 2×2×2 k-mesh): 19 to 28 s each on 4 vCPUs (AMD EPYC), summing to 4.7 min.", "r²SCAN DFPT permittivity and Born charges with their ground state (12 atoms, 4×4×4 k-mesh, further k-points of its own for the field's response): 20 s on 16 vCPUs (AMD EPYC).", "phono3py and FourPhonon, phonon Boltzmann transport with three-phonon scattering and randomly sampled four-phonon processes, after a fit of force constants to given forces (12 atoms, 810 three-phonon q-points): 9.1 min on 16 vCPUs (AMD EPYC).", "Together these used 9.0 vCPU-hours."]}}